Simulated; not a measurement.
{"formula": "C2H5N2Cl", "space_group": "Cmc2_1", "property": "Bader charges", "method": {"name": "r²SCAN+rVV10, with Bader's analysis of the density", "program": "our DFT code", "known_error": "In our tests on over 100 crystals, our DFT code's and VASP's mean charges of an element differed by 0.01 e in the median, and by about 0.3 e at most, in perchlorates, where our DFT code's match a calculation with all the electrons."}, "notes": ["Sites are numbered by element in the order of the structure's list, and are given only where an element's atoms differ by 0.05 e or more.", "A Bader charge is not an oxidation state: in a salt it's usually smaller, and in an alloy it also counts how the atoms share the space.", "Our own script averages the atoms' charges, and gives any maximum of the density on a bond between two like atoms of a non-metal or metalloid to those atoms.", "The remaining notes are on the crystal's structure and ground state.", "In a crystal of molecules, the gap in r²SCAN+rVV10 was typically 35 to 45% narrower than by G₀W₀ in our tests."], "values": {"mean_charges_e": {"C": 0.69, "H": 0.36, "N": -1.22, "Cl": -0.76}, "charges_of_unlike_sites_e": {"C1": 1.0, "C2": 0.39, "H1": 0.5, "H2": 0.5, "H3": 0.17, "N1": -1.31, "N2": -1.13}, "mean_basin_volumes_Å3": {"C": 8.7, "H": 3.7, "N": 16.7, "Cl": 34.5}}, "structure": {"cell": {"a": 5.019, "b": 9.057, "c": 9.178}, "sites": [["C", "4a", 0, 0.0407, 0], ["C", "4a", 0, 0.1193, 0.4913], ["H", "4a", 0, 0.2988, 0.6378], ["H", "8b", 0.1695, 0.1481, 0.6944], ["H", "8b", 0.1788, 0.1547, 0.4335], ["N", "4a", 0, 0.1679, 0.0033], ["N", "4a", 0, 0.1844, 0.6393], ["Cl", "4a", 0, 0.4838, 0.2517]], "relaxed_in": "r²SCAN+rVV10", "starting_structure": "a measured one from the Crystallography Open Database"}, "ground_state": {"method": "r²SCAN+rVV10", "program": "our DFT code", "energy_above_hull_meV_per_atom": 218, "magnetic_order": "none"}, "notes_on_the_results": {"notes": ["The remaining notes are on the crystal's structure and ground state.", "Its volume ends 7% smaller than in the measured structure from which it began. The calculation leaves out thermal and zero-point expansion.", "The crystal's relaxation began in space group P2_1 with 20 atoms in the primitive cell, and ended within 0.03 Å of the higher symmetry of space group Cmc2_1."]}, "run_times": {"this_property": ["Our DFT code, r²SCAN+rVV10 single point with Bader charges (20 atoms, 168 k-points): 13 s on 16 vCPUs (AMD EPYC)."]}}